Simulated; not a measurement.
{"material": "amorphous SiO₂/largely crystalline HfO₂ with an oxide layer of Pb", "family": "dipole layers between amorphous silica and largely crystalline hafnia", "design": {"dopant": "Pb", "codopant": null, "share": 50}, "added_cations_1e14_per_cm2": {"Pb": 7.26}, "method": "Learned potentials made this structure. NEP89 quenched the two films, and PET-MAD relaxed them, and then, with every mass set to 25 u, melted the middle of the stack at 5000 K, held it at 3200 K for 4.5 ps, cooled it to 1400 K in 9 ps and then to 100 K, and relaxed it. r²SCAN at 500 eV (PAW, Γ point, dipole correction) then relaxed it for up to 12 steps, towards 0.12 eV/Å. Atoms tagged 0 stayed where the potentials put them, and those tagged 2 moved as one body. The undoped stacks' and crystalline oxides' values were calculated beforehand in the DFT code, with the same PAW files. A threshold shift is the vacuum step of a blank, which is the same stack with a layer of HfO₂, less this stack's.", "check_against_measurements": "This method missed its check: for six elements, differences between mean shifts were 0.32 V off, where 0.25 was allowed and predicting no change gives 0.44. That supports a large change's direction, and not its size. The other quantities are unchecked. No measured shift was compared for Pb.", "limits": "There is no silicon channel, gate metal or fixed charge, and the layer was put at the interface by hand. The potentials have no explicit long-range electrostatics. PET-MAD's energies favour large dipoles more than r²SCAN's do, so it probably exaggerates differences between layers. The slab's free faces can set its gap. The melt's height is fixed by an assumed volume for each oxide, which the added thickness mostly repeats.", "note": "This is one small glass. Its step scatters from glass to glass by 0.6 to 1.2 V, depending on the layer, so only the mean of many is a prediction. A state's shares are as the DFT code divides it among the atoms, and another division would give other shares.", "zero_of_the_shifts": "The blank only adds HfO₂ to HfO₂, which should shift nothing, yet its vacuum step lies 0.26 ± 0.05 V from that of the stack with no layer, for an unknown cause. So the zero of these shifts is unsure by about that much, and those from the blank were mostly more negative than the measured ones.", "threshold_shift_of_all_cells_V": {"mean": -0.876, "standard_error": 0.071, "cells": 128, "mean_from_the_stack_with_no_layer": -0.611}, "r2SCAN": {"vacuum_step_hafnia_less_silica_eV": -1.485, "slab_gap_eV": 3.556, "highest_filled_state_shares": {"Si": 0.03, "O": 0.71, "Hf": 0.01, "Pb": 0.25}, "lowest_empty_state_shares": {"Si": 0.01, "O": 0.43, "Hf": 0.07, "Pb": 0.5}, "threshold_shift_V": -0.49, "largest_force_left_eV_per_angstrom": 0.112, "dopants": {"Pb": {"effective_coordination_number": 3.58, "oxygen_bond_angstrom": 2.348, "share_of_its_oxygens_on_Si": 0.63, "share_of_its_oxygens_on_Hf": 0.42}}, "Si_O_Si_bridges": 42, "oxygens_on_one_Si": 12, "O_O_bonds": 0}, "structure_from_the_learned_potentials": {"cell_angstrom": [10.5, 10.5, 30.0], "elements": "Si Si O O O Si O Si Si O O Si O O Si O O O O O O Si O O Si Si Si Si O O O Si O O O O Si O Si O O O O O Si O O O Si O O Si O Si O O Si O O O Si O Si O O O O O Si O Si O O O O Hf O Hf O Hf O O Hf O Hf Hf O O Hf O O O Hf O Hf O Hf O O O Hf O Hf O Hf Hf O Hf O O O O O O O O O O O O Hf O O O O Hf Hf O O Hf O O O Hf Hf Hf O Hf O O Hf O O O O Pb Pb Pb Pb O O O Pb Pb O O Pb O Pb O", "tags": "0110110001000111101101101011110110011101111111001001001110100000110001002121111122221222211212122111112211122121112121212212121212222122211122111111111111111111", "positions_angstrom": [[5.265, 9.789, 6.417], [7.588, 5.745, 9.504], [3.401, 9.84, 15.131], [4.364, 3.748, 6.822], [8.649, 5.156, 10.611], [2.01, 5.673, 12.277], [2.082, 4.79, 7.473], [4.171, 7.804, 8.431], [0.012, 1.104, 7.144], [5.008, 7.685, 12.233], [4.382, 6.175, 8.15], [0.307, 8.926, 6.153], [2.952, 1.602, 7.627], [0.326, 2.132, 18.939], [8.967, 9.164, 11.279], [8.62, 9.762, 14.638], [7.406, 4.862, 15.731], [5.263, 8.869, 7.795], [9.863, 2.869, 11.117], [9.209, 0.221, 10.89], [6.665, 4.502, 8.943], [3.692, 7.176, 11.415], [1.793, 2.932, 9.357], [0.81, 10.486, 6.256], [8.668, 1.732, 11.109], [8.231, 9.89, 6.39], [2.174, 0.03, 14.302], [6.606, 7.471, 11.903], [3.196, 2.604, 12.022], [9.881, 8.718, 12.537], [0.596, 0.721, 8.642], [7.451, 3.376, 16.409], [1.972, 5.106, 13.771], [3.448, 6.298, 5.781], [4.139, 8.991, 5.491], [7.388, 8.907, 11.684], [3.261, 0.974, 11.667], [7.699, 2.175, 9.865], [2.056, 1.378, 8.96], [2.258, 7.359, 12.22], [9.326, 8.256, 9.981], [3.451, 5.531, 11.396], [6.664, 6.718, 10.436], [7.672, 2.338, 15.183], [10.088, 4.391, 10.553], [4.908, 1.001, 11.871], [1.498, 8.148, 5.362], [10.365, 4.466, 8.949], [9.913, 8.937, 14.163], [6.758, 9.815, 5.731], [2.825, 8.132, 7.572], [6.39, 3.1, 9.682], [8.307, 6.558, 8.242], [2.994, 7.885, 5.965], [3.853, 7.953, 9.995], [2.787, 0.604, 10.167], [4.856, 2.659, 12.203], [8.932, 0.849, 6.781], [9.829, 7.516, 15.007], [9.318, 9.075, 5.463], [3.603, 5.219, 7.042], [0.397, 2.699, 7.034], [4.455, 2.186, 7.429], [5.073, 0.924, 6.592], [5.74, 3.47, 11.122], [0.715, 5.162, 11.414], [5.297, 2.321, 8.828], [10.45, 8.149, 7.571], [1.056, 3.74, 8.142], [7.229, 6.697, 13.163], [9.045, 8.014, 8.4], [8.076, 9.159, 7.823], [2.056, 5.705, 24.579], [3.773, 2.197, 18.885], [9.052, 5.705, 24.575], [7.28, 0.606, 20.574], [9.113, 4.633, 21.001], [3.799, 6.052, 20.498], [0.108, 7.344, 18.803], [9.04, 8.573, 19.397], [9.045, 2.896, 24.635], [2.051, 0.454, 24.585], [0.303, 1.746, 24.213], [0.307, 0.493, 22.629], [9.196, 3.478, 19.272], [9.059, 9.584, 23.115], [9.057, 0.456, 24.586], [0.302, 3.219, 22.826], [3.804, 6.995, 24.211], [3.612, 10.053, 18.844], [9.045, 7.15, 20.824], [5.554, 8.145, 24.638], [7.296, 5.97, 20.522], [5.55, 0.454, 24.571], [2.035, 8.568, 19.085], [7.312, 0.488, 22.628], [2.055, 4.332, 23.107], [7.402, 9.917, 18.983], [2.06, 4.643, 20.919], [2.051, 1.906, 20.679], [5.412, 3.494, 19.136], [1.992, 7.178, 20.605], [9.049, 4.33, 23.109], [7.29, 5.741, 22.629], [0.313, 6.022, 20.531], [3.744, 0.776, 20.449], [5.362, 8.902, 17.12], [5.547, 4.335, 23.111], [2.056, 2.897, 24.635], [3.865, 7.497, 19.013], [2.054, 8.147, 24.637], [2.008, 1.547, 14.845], [2.04, 8.041, 17.094], [5.494, 9.838, 20.877], [7.308, 8.465, 22.826], [9.083, 9.844, 21.007], [5.549, 5.703, 24.589], [1.773, 3.334, 17.07], [3.792, 0.486, 22.623], [7.373, 7.376, 18.899], [5.555, 9.576, 23.108], [5.547, 2.895, 24.635], [2.056, 9.883, 20.906], [3.805, 8.461, 22.818], [0.808, 9.692, 14.545], [3.799, 1.746, 24.205], [2.065, 3.385, 19.107], [3.801, 3.209, 22.81], [5.48, 4.606, 20.95], [7.303, 6.994, 24.213], [0.307, 8.465, 22.816], [0.308, 5.742, 22.624], [7.297, 3.215, 22.816], [0.345, 0.725, 20.47], [0.307, 6.999, 24.207], [2.056, 9.583, 23.109], [3.808, 5.738, 22.627], [5.631, 8.542, 19.148], [5.747, 1.868, 20.334], [5.613, 7.105, 20.706], [7.3, 1.748, 24.207], [9.059, 8.145, 24.638], [3.787, 4.744, 18.921], [7.324, 4.451, 19.167], [2.493, 0.024, 12.696], [0.222, 1.757, 16.551], [4.51, 0.513, 16.868], [7.533, 4.029, 13.437], [7.511, 7.202, 15.344], [0.309, 4.706, 19.003], [8.859, 1.847, 20.429], [5.339, 3.13, 13.643], [3.113, 3.602, 15.051], [3.862, 7.766, 15.855], [0.247, 9.858, 18.983], [6.127, 3.002, 17.305], [6.883, 0.517, 14.055], [8.818, 3.205, 17.319], [0.589, 6.38, 16.622], [7.87, 1.772, 12.497]]}, "structure_after_r2SCAN": {"cell_angstrom": [10.5, 10.5, 30.0], "elements": "Si Si O O O Si O Si Si O O Si O O Si O O O O O O Si O O Si Si Si Si O O O Si O O O O Si O Si O O O O O Si O O O Si O O Si O Si O O Si O O O Si O Si O O O O O Si O Si O O O O Hf O Hf O Hf O O Hf O Hf Hf O O Hf O O O Hf O Hf O Hf O O O Hf O Hf O Hf Hf O Hf O O O O O O O O O O O O Hf O O O O Hf Hf O O Hf O O O Hf Hf Hf O Hf O O Hf O O O O Pb Pb Pb Pb O O O Pb Pb O O Pb O Pb O", "tags": "0110110001000111101101101011110110011101111111001001001110100000110001002121111122221222211212122111112211122121112121212212121212222122211122111111111111111111", "positions_angstrom": [[5.265, 9.789, 6.417], [7.576, 5.755, 9.492], [3.413, 9.886, 14.981], [4.364, 3.748, 6.822], [8.644, 5.186, 10.601], [1.988, 5.737, 12.278], [2.082, 4.79, 7.473], [4.171, 7.804, 8.431], [0.012, 1.104, 7.144], [5.007, 7.735, 12.209], [4.382, 6.175, 8.15], [0.307, 8.926, 6.153], [2.952, 1.602, 7.627], [0.23, 2.418, 18.755], [8.959, 9.222, 11.236], [8.586, 9.871, 14.624], [7.263, 5.019, 15.528], [5.263, 8.869, 7.795], [9.868, 2.904, 11.115], [9.214, 0.265, 10.818], [6.665, 4.502, 8.943], [3.682, 7.213, 11.418], [1.793, 2.931, 9.355], [0.81, 10.486, 6.256], [8.677, 1.766, 11.083], [8.231, 9.89, 6.39], [2.136, 0.114, 14.277], [6.599, 7.536, 11.84], [3.168, 2.672, 11.969], [9.866, 8.837, 12.513], [0.596, 0.721, 8.642], [7.377, 3.567, 16.256], [1.918, 5.201, 13.782], [3.448, 6.298, 5.781], [4.139, 8.991, 5.491], [7.374, 8.97, 11.616], [3.223, 1.036, 11.657], [7.712, 2.207, 9.84], [2.056, 1.378, 8.96], [2.244, 7.417, 12.209], [9.332, 8.268, 9.977], [3.447, 5.568, 11.434], [6.642, 6.747, 10.395], [7.693, 2.48, 15.098], [10.087, 4.423, 10.548], [4.86, 1.034, 11.913], [1.498, 8.148, 5.362], [10.365, 4.466, 8.949], [9.877, 9.054, 14.134], [6.758, 9.815, 5.731], [2.825, 8.132, 7.572], [6.389, 3.103, 9.671], [8.307, 6.558, 8.242], [2.994, 7.885, 5.965], [3.834, 7.963, 9.986], [2.81, 0.619, 10.154], [4.817, 2.7, 12.19], [8.932, 0.849, 6.781], [9.774, 7.607, 14.914], [9.318, 9.075, 5.463], [3.603, 5.219, 7.042], [0.397, 2.699, 7.034], [4.455, 2.186, 7.429], [5.073, 0.924, 6.592], [5.732, 3.471, 11.104], [0.709, 5.212, 11.402], [5.297, 2.321, 8.828], [10.45, 8.149, 7.571], [1.056, 3.74, 8.142], [7.247, 6.762, 13.084], [9.045, 8.014, 8.4], [8.076, 9.159, 7.823], [1.951, 6.023, 24.376], [3.668, 2.491, 18.698], [8.947, 6.023, 24.373], [7.179, 0.9, 20.372], [9.01, 4.944, 20.805], [3.704, 6.342, 20.295], [0.009, 7.63, 18.619], [8.949, 8.862, 19.192], [8.94, 3.214, 24.432], [1.946, 0.772, 24.382], [0.198, 2.064, 24.01], [0.202, 0.811, 22.427], [9.102, 3.771, 19.101], [8.953, 9.902, 22.913], [8.952, 0.774, 24.384], [0.197, 3.537, 22.624], [3.699, 7.313, 24.009], [3.478, 10.346, 18.62], [8.945, 7.465, 20.638], [5.448, 8.463, 24.436], [7.207, 6.263, 20.32], [5.444, 0.772, 24.369], [1.937, 8.843, 18.872], [7.206, 0.806, 22.426], [1.95, 4.65, 22.905], [7.299, 10.206, 18.786], [1.964, 4.944, 20.723], [1.949, 2.2, 20.493], [5.31, 3.775, 18.947], [1.897, 7.474, 20.403], [8.944, 4.648, 22.907], [7.185, 6.059, 22.426], [0.212, 6.334, 20.333], [3.638, 1.062, 20.235], [5.304, 9.106, 16.961], [5.442, 4.653, 22.909], [1.951, 3.215, 24.433], [3.787, 7.791, 18.837], [1.949, 8.465, 24.435], [2.057, 1.609, 14.904], [1.974, 8.217, 16.93], [5.39, 10.138, 20.68], [7.203, 8.783, 22.624], [8.985, 10.143, 20.799], [5.444, 6.021, 24.387], [1.653, 3.633, 16.894], [3.687, 0.804, 22.421], [7.291, 7.645, 18.702], [5.45, 9.894, 22.906], [5.441, 3.213, 24.433], [1.952, 10.182, 20.708], [3.7, 8.779, 22.616], [0.759, 9.81, 14.556], [3.694, 2.064, 24.002], [1.969, 3.67, 18.937], [3.696, 3.527, 22.608], [5.371, 4.898, 20.748], [7.198, 7.312, 24.011], [0.202, 8.783, 22.614], [0.203, 6.06, 22.422], [7.191, 3.533, 22.614], [0.246, 1.006, 20.27], [0.202, 7.317, 24.004], [1.95, 9.901, 22.907], [3.703, 6.056, 22.425], [5.565, 8.817, 18.978], [5.648, 2.156, 20.136], [5.529, 7.396, 20.523], [7.194, 2.066, 24.005], [8.954, 8.463, 24.436], [3.689, 5.038, 18.708], [7.225, 4.733, 18.981], [2.361, 0.149, 12.662], [0.105, 2.01, 16.386], [4.441, 0.7, 16.631], [7.48, 4.138, 13.291], [7.456, 7.332, 15.248], [0.21, 4.997, 18.819], [8.755, 2.14, 20.237], [5.32, 3.196, 13.61], [3.118, 3.745, 15.054], [3.844, 7.847, 15.8], [0.157, 10.154, 18.769], [6.06, 3.2, 17.152], [6.864, 0.64, 14.049], [8.751, 3.505, 17.158], [0.575, 6.501, 16.462], [7.875, 1.801, 12.462]]}, "run_times": ["melt and quench of 2 cells with the learned potential PET-MAD, 64 runs (160 atoms): 1,930 to 5,071 s each on 4 vCPUs (AMD EPYC, Intel Xeon).", "r²SCAN relaxation, 128 runs (160 atoms): 90 to 915 s each on 16 vCPUs (AMD EPYC, Intel Xeon).", "HSE06 single point, 4 runs (160 atoms): 415 to 471 s each on 16 vCPUs (AMD EPYC)."]}